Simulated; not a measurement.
{"formula": "Tl3UNp2S6", "space_group": "C2/m", "property": "magnetic ground state among collinear orders", "method": {"name": "r²SCAN+rVV10", "program": "dft", "known_error": "On compounds of Ce, Yb and the actinides in our tests, it told rightly whether a magnet has a net moment or is an antiferromagnet in 29 of 41, and gave moments to 30 of 43 that have no magnetic order."}, "notes": ["The moments are spins alone, and a site's is that within a sphere whose radius is about 0.4 of its atom's shortest bond.", "A label such as S1 counts that element's sites, in the structure's order.", "A partly filled 5f shell has several states in r²SCAN, and a calculation can end in one that is up to 0.1 eV per atom above the lowest, with another gap and another ranking of the magnetic orders.", "The moments on uranium and neptunium are the spins alone, without the orbital moment, which opposes the spin and is usually as large or larger. The real moments on uranium and neptunium, and their order, may be quite different, or they may vanish."], "caution": "Some of these results are doubtful; see the notes after them.", "structure": {"cell": {"a": 7.111, "b": 12.303, "c": 7.796, "beta": 107.62}, "sites": [["Tl", "2a", 0, 0, 0], ["Tl", "4g", 0, 0.3331, 0], ["U", "2d", 0, 0.5, 0.5], ["Np", "4h", 0, 0.1669, 0.5], ["S", "4i", 0.2366, 0, 0.7035], ["S", "8j", 0.2334, 0.3341, 0.7036]], "relaxed_in": "r²SCAN+rVV10", "starting_structure": "a calculated one from the Alexandria database"}, "values": {"magnetic_order": "ferromagnetic", "kind_of_order_is_decided_in_this_method": false, "net_moment_μB_per_formula_unit": 11.0, "magnetisation_T": 0.39, "site_moments_μB": {"U": 2.48, "Np": 3.66, "S1": -0.03, "S2": -0.03}, "list_of_orders_from_another_structure_or_filling": [{"order": "spins opposed in none of the Np–U pairs at 4.09 Å, 2/3 of the Np–Np pairs at 4.10 Å and all of the Np–U pairs at 4.12 Å", "energy_meV_per_magnetic_atom": -101}, {"order": "spins opposed in half of the Np–U pairs at 4.09 Å, 2/3 of the Np–Np pairs at 4.10 Å and none of the Np–U pairs at 4.12 Å", "energy_meV_per_magnetic_atom": -101}, {"order": "spins opposed in half of the Np–U pairs at 4.09 Å, 2/3 of the Np–Np pairs at 4.10 Å and all of the Np–U pairs at 4.12 Å", "energy_meV_per_magnetic_atom": -96}, {"order": "spins opposed in all of the Np–U pairs at 4.09 Å, 2/3 of the Np–Np pairs at 4.10 Å and none of the Np–U pairs at 4.12 Å", "energy_meV_per_magnetic_atom": -94}, {"order": "parallel spins", "energy_meV_per_magnetic_atom": 0}, {"order": "Np opposed to U (spins opposed in all of the Np–U pairs at 4.09 Å, none of the Np–Np pairs at 4.10 Å and all of the Np–U pairs at 4.12 Å)", "energy_meV_per_magnetic_atom": 30}]}, "ground_state": {"method": "r²SCAN+rVV10", "program": "dft", "energy_above_hull_meV_per_atom": 41}, "notes_on_the_results": {"notes": ["By their coarse meshes of k-points, the list's energies can be several meV off.", "The magnetic order is undecided, since an order that lay near or below parallel spins in rougher runs has no final run on this structure. The values are for the lowest that has one.", "This is the lowest state found from 12 collinear starts. The list's distances and energies, per U or Np atom, are from rougher runs with fewer k-points, on the structure to which parallel spins first relaxed. With the two compared states relaxed and with the full k-points, the best other state (spins opposed in half of the Np–U pairs at 4.09 Å, 2/3 of Np–Np at 4.10 Å and none of Np–U at 4.12 Å) lies 1.4 meV per U or Np atom higher. The list leaves out further states, from −48 up. In the list, the state at 0 is a metal.", "Parallel spins gain 120 meV per U or Np atom by a distortion that changes the crystal's symmetry, to which an opposed order led. Much of that gain may come from another filling of the f orbitals, and not from the atoms' moves.", "A distortion to a lower symmetry shifts atoms by up to 0.02 Å, which is averaged out in the structure that is given.", "Another order, which lay 48 meV per U or Np atom below parallel spins in the rougher runs, has no final run on this state's structure. So their lead may be smaller.", "The list is from before parallel spins gained 120 meV per U or Np atom, so its differences hold much of that gain, and aren't couplings of the spins.", "r²SCAN puts the filled 5f levels of uranium and neptunium too high and the empty ones too low, so the real gap may be much wider than r²SCAN's. The ground state leaves out spin–orbit coupling, which may narrow or close its gap.", "Its bands and formation energy have no values with spin–orbit coupling, since the further runs for that didn't find the crystal's gap again, even without the coupling.", "The sizes of their spin moments in μB with the coupling, and in brackets without it, are: U 2.35 (2.48), Np 3.48 (3.66), net 10.61 (11.00) per formula unit."]}}